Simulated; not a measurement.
{"formula": "Ba2Sn3Bi4", "space_group": "P-1", "property": "relaxed structure and formation energy", "method": {"name": "r²SCAN+rVV10", "program": "our DFT code"}, "notes": ["The values with spin–orbit coupling rest on a further run, with no atom moved. All the others leave it out. In our tests on six compounds, our DFT code and VASP differed by 0.01 eV per atom on average in the coupling's effect on the formation energy.", "The hull is built from a list of measured and predicted phases of these elements, in the same method. Most of those were relaxed by a learned potential and then loosely by DFT, which in a few left the potential's cell as it was.", "Without spin–orbit coupling, which lowers free atoms of Tl, Pb, Bi and Po, the cohesive energy is too high.", "The states at the Fermi level are averaged over about 0.1 eV.", "A label such as Sn1 counts that element's sites, in the structure's order.", "The crystal's structure is within 0.1 Å of space group C2/m.", "The formation energy is relative to bcc Ba, grey Sn and rhombohedral Bi.", "Our list of phases has no other structure of this formula, so none was compared."], "caution": "Some of these results are doubtful; see the notes after them.", "values": {"formation_energy_eV_per_atom": -0.485, "energy_above_hull_meV_per_atom": 60, "cohesive_energy_eV_per_atom": 3.27, "band_gap_eV": 0.0, "states_at_fermi_level_per_eV_per_atom": 0.48, "unenhanced_sommerfeld_coefficient_mJ_per_K2_per_mol_of_atoms": 1.13, "density_g_per_cm3": 7.66, "volume_Å3_per_atom": 35.34, "magnetic_order": "none", "formation_energy_with_spin_orbit_eV_per_atom": -0.499, "band_gap_with_spin_orbit_eV": 0.0, "states_at_fermi_level_with_spin_orbit_per_eV_per_atom": 0.42, "dimensions_of_bonding": 3, "is_polar": false, "nearest_neighbours_Å": {"Sn–Sn": 2.88, "Sn–Bi": 2.98, "Ba–Bi": 3.63}, "neighbours": {"Ba": "6 Bi at 3.63 to 3.70 Å and 4 Sn (2 at 3.66, 1 at 3.72 and 1 at 4.01 Å) [1 more Sn at 4.25 Å]", "Sn1": "6 Bi (2 at 3.10 and 4 at 3.11 Å) and 2 Ba at 4.01 Å", "Sn2": "1 Sn at 2.88 Å, 2 Bi at 2.98 and 2.99 Å and 3 Ba (2 at 3.66 and 1 at 3.72 Å) [1 more Ba at 4.25 Å]", "Bi1": "3 Sn (1 at 2.98, 1 at 2.99 and 1 at 3.11 Å) and 3 Ba (2 at 3.63 and 1 at 3.69 Å)", "Bi2": "2 Sn at 3.10 and 3.11 Å, 2 Bi at 3.27 Å and 3 Ba (1 at 3.68, 1 at 3.69 and 1 at 3.70 Å)"}, "lowest_mixture_of_other_formulas": [{"formula": "BaBi2", "space_group": "P2_1/m", "share_of_atoms": 0.667, "formation_energy_eV_per_atom": -0.817, "structure_is_by_analogy": true}, {"formula": "Sn", "share_of_atoms": 0.333}], "energy_above_that_mixture_meV_per_atom": 60}, "structure": {"cell": {"a": 4.563, "b": 6.901, "c": 10.874, "alpha": 99.62, "beta": 89.68, "gamma": 70.73}, "sites": [["Ba", "2i", 0.2461, 0.5123, 0.7165], ["Sn", "1a", 0, 0, 0], ["Sn", "2i", 0.4248, 0.1432, 0.4135], ["Bi", "2i", -0.0397, 1.0824, 0.7273], ["Bi", "2i", 0.3362, 0.3269, 0.0168]], "relaxed_in": "r²SCAN+rVV10", "before_relaxation": {"source": "a calculated one from the Alexandria database", "space_group": "P-1", "cell": {"a": 4.775, "b": 6.635, "c": 11.106, "alpha": 77.98, "beta": 84.38, "gamma": 69.54}, "sites": [["Ba", "2i", 0.37, 0.3562, 0.7411], ["Sn", "1a", 0, 0, 0], ["Sn", "2i", 0.3042, 0.2196, 0.4383], ["Bi", "2i", 0.0714, 0.9423, 0.703], ["Bi", "2i", 0.3012, 0.3451, 0.0779]]}}, "notes_on_the_results": {"notes": ["DFT reaches this structure both by itself and after a learned potential has taken the relaxation's first steps. No distortion of lower symmetry was looked for, except any that an order of spins or orbitals brings, so the crystal may be unstable against one.", "The crystal's relaxation moved far from the starting structure.", "No moments survive from a start with parallel spins."], "on_the_method": {"known_error": "On compounds with a large volume per atom in our tests, it missed measured formation enthalpies by 0.06 eV per atom and volumes by 1.7% on average. Its competing phases and elements may have used any of our builds. Put on one zero, their energies agreed within 0.13 meV per atom in nine of ten, but about one magnetic run in fifty ended in another state."}}, "run_times": {"relaxation_and_ground_state": ["The learned potential PET-MAD, first guess at the structure, which DFT may not use (9 atoms): 13 s on 4 vCPUs (AMD EPYC).", "Our DFT code, r²SCAN+rVV10 single point, 2 runs (9 atoms, 30 k-points, spin-polarised): 23 to 28 s each on 4 vCPUs (AMD EPYC).", "Our DFT code, r²SCAN+rVV10 single point, 2 runs (9 atoms, 120 k-points, light settings): 8 s and 11 s (spin-polarised) on 16 vCPUs (AMD EPYC).", "Our DFT code, r²SCAN+rVV10 relaxation, 5 runs (9 atoms): from 13 s (48 k-points, 6 steps) to 45 s (330 k-points, 5 steps) on 16 vCPUs (AMD EPYC), summing to 2.2 min.", "Our DFT code, r²SCAN+rVV10 single point with band energies (9 atoms, 162 k-points, bands at 409 k-points): 31 s on 16 vCPUs (AMD EPYC).", "Our DFT code, r²SCAN+rVV10 single point with density of states (9 atoms, 72 k-points, 576-point k-mesh for the density of states): 17 s on 16 vCPUs (AMD EPYC).", "Our DFT code, r²SCAN+rVV10+SOC single point with density of states (9 atoms, 72 k-points, 576-point k-mesh for the density of states): 92 s on 16 vCPUs (AMD EPYC).", "Together these used 82 vCPU-minutes."]}}